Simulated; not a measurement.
{"formula": "SrCu2Al9", "space_group": "I4_1/amd", "property": "optical response and colour of a metal", "method": {"name": "r²SCAN", "program": "dft", "known_error": "In our tests on 21 metals, its reflectance near 633 nm missed the measured one by 4 percentage points in the median, but by 19 to 28 in copper, TiN and AuAl₂, and in an earlier test by 38 in VN."}, "notes": ["The spectrum is that of independent particles, without local fields or spin–orbit coupling. The free electrons' damping isn't calculated, but taken as 0.1 eV. The transitions between bands are smeared by 0.1 eV, and their lifetimes, which would smooth peaks and dips, are left out.", "A reflectance is a flat surface's at normal incidence, and the colour is that of its mirror reflection in daylight. They and ε are means over polarisations. The film is free-standing and has that mean ε, and the sunlight is AM1.5G. The sphere is far smaller than the wavelength, and a value for a range is a mean over photon energy.", "The lowest plasmon is taken as the first energy at which ε₁ rises through zero with an ε₂ under 2, or under 5 if that zero is sharp. The strongest peak of energy loss can lie far higher. Over 8 eV ε₁ often grazes zero, so the plasmon can be many eV wide, and another zero could have counted. Its energy hasn't been tested against measurement."], "values": {"unscreened_plasma_energy_of_free_electrons_eV": 4.48, "least_unscreened_plasma_energy_over_polarisations_eV": 3.78, "polarisation_of_plasmon_and_onset": "along c", "lowest_plasmon_eV": 14.62, "interband_onset_eV": null, "reflectance_percent": {"450 nm": 74, "550 nm": 76, "633 nm": 79, "650 nm": 80}, "permittivity_at_633_nm": {"ε1": -27, "ε2": 26}, "interband_ε2": {"0.5 eV": 192, "0.75 eV": 124, "1 eV": 81, "1.25 eV": 62, "1.5 eV": 46, "2 eV": 25, "3 eV": 14, "5 eV": 4.3}, "plasmonic_quality_−ε1/ε2_at_633_nm": 1.0, "colour_CIELAB": {"L*": 90, "a*": 1, "b*": 2, "C*": 2}, "sunlight_absorbed_by_an_opaque_piece_percent": 21, "daylight_through_a_10_nm_film_percent": 14, "width_of_hyperbolic_range_eV": 0.0, "absorption_of_a_small_sphere_in_water_um2_per_um3": {"400 to 700 nm": 8.6, "700 to 1350 nm": 1.9}, "mean_interband_ε2_from_800_to_2500_nm": 93}, "structure": {"origin_choice": 2, "cell": {"a": 10.731, "c": 7.132}, "sites": [["Sr", "4a", 0, 0.75, 0.125], ["Cu", "8d", 0, 0, 0.5], ["Al", "4b", 0, 0.25, 0.375], ["Al", "32i", 0.1238, 0.0491, 0.1868]], "relaxed_in": "r²SCAN", "starting_structure": "a calculated one from the Alexandria database"}, "ground_state": {"method": "r²SCAN", "program": "dft", "energy_above_hull_meV_per_atom": 58, "magnetic_order": "none"}, "notes_on_the_results": {"notes": ["The free electrons' plasma energy is 4.48 eV (3.8 across c and 5.6 along c). The plasmon is given for light polarised along c, where the crystal conducts best. With the transitions between bands, the lowest plasmon lies at 14.62 eV, where that polarisation's ε₁ rises through zero and ε₂, with the free electrons' part, is 0.24.", "For light polarised along c, the ε₂ of the transitions between bands is already over 1 at 0.3 eV, the lowest energy that is looked at, so no onset is given. A clear window, in which it stays under 1 just above the plasmon, is looked for only where the plasmon lies under 5 eV.", "At 633 nm, depending on the polarisation, it reflects 77% across c and 84% along c, a contrast of 8 points by the unrounded values.", "The absorption of a small sphere of it in water has no strong, clear peak between 0.5 and 5 eV, but rises to 81 μm² per μm³ by 5 eV. The sphere's plasmon needs ε₁ near −3.5 and a small ε₂."]}, "run_times": {"this_property": ["r²SCAN single point with independent-particle optics (24 atoms, 160 k-points, 80-point k-mesh for the optics, 209 bands, k·p interpolation between the k-points): 41 s on 16 vCPUs (AMD EPYC)."]}}